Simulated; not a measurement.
{"formula": "La2GeI2", "space_group": "R-3m", "property": "point defect", "of": {"defect": "As on Ge's site"}, "method": {"name": "HSE06 supercell at one k-point, with the atoms held where r²SCAN+rVV10 left them after a search in PBEsol, and corrected for its size", "program": "VASP 6.6.1, with our DFT code for the band gap and the permittivities, and pydefect 0.10.1 for the correction"}, "notes": ["Charges from +1 to −1 were calculated, in a supercell of 50 atoms whose images lie 11.8 Å apart. There, at one mean-value k-point, away from Γ, VASP relaxed nine defect structures with PBEsol, and then, with r²SCAN+rVV10, the best at each charge that the defect held. A relaxation stops, often at its first step in the second functional, once it is predicted to gain under 4 meV more in the first or 8 meV in the second, and that gain is counted. One that runs out of steps may have up to 50 meV left. The size correction (after Kumagai and Oba) uses a static permittivity of 7 to 35 by axis.", "Only the nearest neighbours are listed, so longer bonds may be left out.", "A shallow level's depth isn't the hybrid's own, since the model takes its mass and permittivity from the study in r²SCAN."], "caution": "Some of these results are doubtful; see the notes after them.", "values": {"host_band_gap_eV": 0.7, "stable_charges": [1, 0], "transition_levels": [{"charges": "+1/0", "above_valence_band_eV": 0.68, "below_conduction_band_eV": 0.02, "kind": "shallow donor"}]}, "structure": {"cell": {"a": 4.47, "c": 32.493}, "sites": [["La", "6c", 0, 0, 0.3851], ["Ge", "3a", 0, 0, 0], ["I", "6c", 0, 0, 0.2183]], "relaxed_in": "r²SCAN+rVV10", "starting_structure": "a measured one from the Crystallography Open Database"}, "ground_state": {"method": "r²SCAN+rVV10", "program": "our DFT code", "energy_above_hull_meV_per_atom": 0, "magnetic_order": "none"}, "notes_on_the_results": {"notes": ["VASP then ran HSE06 on two of the defect's structures and on the perfect cell, with the atoms held. Those are the states that were stable in r²SCAN or might become so, and the hybrid hasn't tested any other charge. The valence-band top is the perfect cell's highest level, moved by r²SCAN's step from its k-point to the true top, and the gap of 0.7 eV is HSE06's by our DFT code. These values leave out spin–orbit coupling, which narrows the ground state's gap by 0.08 eV.", "As the Fermi level rises through the gap, the defect's charge goes from +1 to 0. (+1/0) is shallow: no deeper state of its electron was found, and a hydrogen-like model with a calculated band mass of 0.48 free-electron masses binds it by roughly 0.016 eV. No negative state was found to be stable in the gap.", "Counting from the valence-band top, the study from r²SCAN+rVV10's energies, in the same gap, has (+1/0) shallow, about 0.016 eV from the conduction-band bottom by a hydrogen-like model.", "At a charge of +1, it has 6 La at 3.10 Å, where Ge had 6 La at 3.08 Å.", "In HSE06 some of the charge is in a band at a charge of 0, so that state is left out.", "Much of the conduction-band bottom lies on La, whose 4f levels r²SCAN+rVV10 misplaces, so the defect's levels are less sure than usual. At a charge of −1 the extra electrons spread widely from each of the search's usual starting structures that settled in PBEsol, whose conduction band lies too low. So three distorted starting structures were relaxed again at a k-point where that band lies 0.24 eV higher. None gave a settled structure with those electrons localised in the gap. A DX centre isn't ruled out.", "These further numbers aren't settled. A state at a charge of 0 isn't counted, since some of the charge is in a band. If it is counted, then by HSE06's own states, at +1 and 0, (+1/0) lies 0.01 eV below the conduction-band bottom. The energy of so spread an electron depends on the cell. At its one k-point, the perfect crystal's lowest empty level lies 0.18 eV above the conduction-band bottom, and the electron gains up to 0.07 eV by exchange with itself.", "The remaining notes are on the crystal's structure and ground state.", "At its size, the gap in r²SCAN+rVV10 is typically 20 to 40% too narrow, by our tests, and can be under half the real one."], "on_the_method": {"known_error": "Twenty donors' levels were 0.13 eV from measured ones on average, but the eight deeper than 0.1 eV were 0.3 off and the worst 1.2."}}, "run_times": {"this_property": ["Our DFT code, r²SCAN single point, 2 runs (5 atoms): 6 s (50 k-points) and 8 s (338 k-points) on 4 vCPUs (AMD EPYC).", "Our DFT code, r²SCAN single point with band energies, 2 runs (5 atoms, 121 k-points): 9 s (bands at 95 k-points) and 9 s (bands at 34 k-points) on 4 vCPUs (AMD EPYC).", "Our DFT code, HSE06 single point with band energies (5 atoms, 100 k-points, bands at 3 k-points): 80 s on 16 vCPUs (Intel Xeon).", "Our DFT code, r²SCAN single point with band energies (5 atoms, 98 k-points, bands at 4 k-points): 9 s on 4 vCPUs (Intel Xeon).", "Our DFT code, r²SCAN DFPT Γ-point phonons, permittivity and Born charges with their ground state (5 atoms, 338 k-points, further k-points of its own for the field's response): 88 s on 16 vCPUs (Intel Xeon).", "pydefect, finite-size charge corrections, 9 runs: 2 to 3 s each on 4 vCPUs (AMD EPYC), summing to 26 s.", "Its runs, timed or not, include those on the perfect crystal, and the semilocal search for the defect's structures."]}}